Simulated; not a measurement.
{"formula": "Li2Tl2GeTe4", "space_group": "Fmm2", "property": "band gap", "method": {"name": "HSE06, without phonons or spin–orbit coupling, but for the values that name the coupling", "program": "dft", "known_error": "In our tests on 56 compounds of Tl, Pb or Bi, HSE06 without spin–orbit coupling missed the measured gap by 0.5 eV on average, and was usually too wide."}, "notes": ["HSE06's band edges were sought on its k-mesh, at points where the ground state's bands lie at or near their edges, and where its own levels pointed to a narrower gap. So a place that symmetry doesn't fix is usually taken from those bands, and is only rough.", "The change that spin–orbit coupling makes to the gap is from HSE06 made self-consistent with it.", "In our tests on 16 gaps under 4 eV, HSE06 with the coupling was 0.2 eV narrower than measured on average, and it can be 1 eV narrower in an ionic crystal.", "Coordinates of k are in the reciprocal axes of the conventional cell."], "values": {"band_gap_eV": 0.98, "gap_type": "indirect", "valence_top_at": "zone-boundary point k = (1, 1, 0)", "conduction_bottom_at": "near k = (0, 0, 0.81)", "least_direct_gap_eV": 1.01, "least_direct_gap_at": "near k = (0, 0, 0.84)", "band_gap_with_spin_orbit_eV": 0.8, "gap_type_with_spin_orbit": "indirect, but nearly direct", "least_direct_gap_with_spin_orbit_eV": 0.83}, "structure": {"cell": {"a": 12.125, "b": 11.966, "c": 7.199}, "sites": [["Li", "8d", 0.1186, 0, 0], ["Tl", "8b", 0.25, 0.25, 0.1128], ["Ge", "4a", 0, 0, 0.5897], ["Te", "8c", 0, 0.1702, 0.8169], ["Te", "8d", 0.1692, 0, 0.3675]], "relaxed_in": "r²SCAN+rVV10", "starting_structure": "a calculated one, made by putting other elements into a structure from the Materials Project or the Crystallography Open Database and relaxing it with the learned potential PET-OMat"}, "ground_state": {"method": "r²SCAN+rVV10", "program": "dft", "energy_above_hull_meV_per_atom": 21, "band_gap_eV": 0.75, "band_gap_with_spin_orbit_eV": 0.6, "magnetic_order": "none"}, "notes_on_the_results": {"notes": ["At their nearest, the two edges' k-points lie 0.17 Å⁻¹ apart.", "The coupling changes the ground state's gap by at most a third, and on average narrows its direct gaps by under a third of the least one, so the bands are taken not to be inverted by it."]}, "run_times": {"this_property": ["HSE06 single point with band energies (9 atoms, 4×4×4 k-mesh, bands at 7 k-points): 48 s on 16 vCPUs (AMD EPYC).", "HSE06 single point with band energies, 2 runs (9 atoms): 21 s (3×3×3 k-mesh, bands at 10 k-points) and 29 s (45 k-points, bands at 9 k-points) on 16 vCPUs (AMD EPYC).", "HSE06+SOC single point with band energies (9 atoms, 45 k-points, bands at 2 k-points): 62 s on 32 vCPUs (AMD EPYC).", "Together these used 59 vCPU-minutes."]}}